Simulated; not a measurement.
{"formula": "AgOsF6", "space_group": "R-3", "property": "refractive index and optical absorption", "method": {"name": "r²SCAN by independent particles, moved to HSE06's gap, without excitons, local fields, phonons or spin–orbit coupling", "program": "dft", "known_error": "We have no test on magnets, and in our tests on 54 other crystals with direct gaps over 1.2 eV, it missed the refractive index measured below the gap by 3% on average."}, "notes": ["In a magnet one shift for all transitions is crude, and those within an ion's own shell, which colour many such crystals, are missing. If p, d or f levels of Os form a band edge, spin–orbit coupling mixes them, which can brighten a weak or forbidden transition, though not one that parity forbids.", "Spin–orbit coupling, which is left out, may change the gap and this spectrum.", "The onsets share the error of HSE06's gap. In our one test on a magnet of a 4d or 5d metal HSE06's gap was about 2 eV wider than the measured one, and in 44 magnetic insulators of 3d metals it missed by 0.7 eV on average.", "The remaining notes are on the crystal's structure and ground state.", "With spin–orbit coupling a gap in r²SCAN is usually too narrow, so it needn't be nearer the real one than the gap without.", "The magnetic orders were compared without spin–orbit coupling, which is strong on Os, and can change which is lowest.", "r²SCAN can choose the wrong magnetic order, or give one to a crystal that really has none."], "caution": "Some of these results are doubtful; see the notes after them.", "structure": {"cell": {"a": 5.224, "c": 15.421}, "sites": [["Ag", "3a", 0, 0, 0], ["Os", "3b", 0, 0, 0.5], ["F", "18f", 0.0201, 0.3037, 0.4284]], "relaxed_in": "r²SCAN", "starting_structure": "a guess, made by putting other elements into another crystal's structure, and relaxing or resizing it with learned potentials"}, "values": {"refractive_index_at_long_wavelengths": 1.75, "electronic_permittivity": 3.05, "refractive_index_at_589_nm": 1.83, "refractive_index_at_589_nm_by_polarisation": {"across c": 1.81, "along c": 1.88}, "birefringence_at_long_wavelengths": 0.053, "birefringence_at_589_nm": 0.077, "abbe_number": 7.9, "onset_of_direct_absorption_at_1_per_μm_eV": 3.07, "onset_above_band_gap_eV": 0.12, "onset_of_direct_absorption_at_10_per_μm_eV": 3.17, "direct_absorption_at_589_nm_per_μm": 0, "efficiency_of_an_ideal_solar_cell_0.5_μm_thick_by_direct_absorption_percent": 3.7}, "ground_state": {"method": "r²SCAN", "program": "dft", "energy_above_hull_meV_per_atom": 0, "magnetic_order": "antiferromagnetic"}, "notes_on_the_results": {"notes": ["Every transition is moved up by 1.39 eV, which makes the least direct gap 3.02 eV, as in HSE06. The band gap in HSE06 is 2.94 eV, and without phonons nothing is absorbed between the two.", "The transition across r²SCAN's least direct gap is forbidden or nearly so: its Kane energy 2|p|²/m is under 0.01 eV. No transition at that point up to 3.0 eV higher has a mean Kane energy of 1 eV.", "The polarisations' onsets lie close together: their spread, from where one reaches 1 per μm to where all do, is 0.03 eV.", "Up to 10 eV, the mean ε₂, smoothed by 0.1 eV, has 5 peaks, of which the lowest in energy and the most prominent are 4.5 at 3.3 eV, 1.4 at 4.1 eV, 1.1 at 6.0 eV and 6.0 at 6.8 eV.", "Sunlight (AM1.5G) offers 2.2 mA/cm² above the band gap of 2.94 eV, of which a film 500 nm thick on a mirror, with no reflection at its front, absorbs 1.5 by direct transitions. With only the radiative loss of a perfect absorber with that gap, a film's efficiency would be 3.7%.", "The order of its spins splits polarisations that the given structure makes alike, so the spread of the onsets is unsure, and the birefringence may owe something to that order.", "The remaining notes are on the crystal's structure and ground state.", "The crystal's relaxation began in space group P-1 with 8 atoms in the primitive cell, and ended within 0.03 Å of the higher symmetry of space group R-3.", "Without a U, the gap in r²SCAN of a compound with moments on an open d shell can be several times too narrow."]}, "run_times": {"this_property": ["HSE06 single point with band energies (16 atoms, 36 k-points, bands at 7 k-points, spin-polarised): 53 s on 16 vCPUs (AMD EPYC).", "r²SCAN single point with independent-particle optics (16 atoms, 160 k-points, 80-point k-mesh for the optics, 138 bands, k·p interpolation between the k-points, spin-polarised): 52 s on 16 vCPUs (AMD EPYC).", "r²SCAN single point with independent-particle optics (16 atoms, 160 k-points, 1 k-point for the optics, 34 empty bands, spin-polarised): 44 s on 16 vCPUs (AMD EPYC).", "Together these used 40 vCPU-minutes."]}}